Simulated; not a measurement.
{"formula": "Al2Ge2O7", "space_group": "C2/c", "property": "point defect", "of": {"defect": "interstitial O"}, "method": {"name": "r²SCAN supercell at one k-point, searched from several starting structures in PBEsol, relaxed in VASP, given its energies by single points in our DFT code, corrected for its size, and set against HSE06's band edges", "program": "VASP 6.6.1 for the supercells' structures, with our DFT code for their energies, our DFT code for the band edges and the permittivity, our DFT code for the search for higher spins, and pydefect 0.10.1 for the correction", "known_error": "This sort of defect wasn't checked systematically, but donors' levels deeper than 0.1 eV were 0.4 eV from measured ones on average, and anion vacancies' 0.6 eV; formation energies were 0.5 eV off for Schottky and Frenkel pairs, nearly all in halides, and a like calculation of neutral oxygen vacancies was 0.8 eV off. All those tests but the oxygen vacancies' had VASP's energies for the supercells, and not our DFT code's. For those energies the cells weren't relaxed again in our DFT code, which would usually change the energies only slightly."}, "notes": ["Charges from +2 to −2 were calculated, in a supercell of 88 atoms whose images lie 9.8 Å apart. There, at one mean-value k-point, away from Γ, VASP relaxed 17 defect structures with PBEsol, and then, with r²SCAN, the best at each charge that the defect held. A relaxation stops, often at its first step in the second functional, once it is predicted to gain under 4 meV more in the first or 8 meV in the second, and that gain is counted. One that runs out of steps may have up to 50 meV left. The size correction (after Kumagai and Oba) uses a static permittivity of 6.1 to 9.1 by axis.", "The remaining notes are on the crystal's structure and ground state.", "The gap in r²SCAN is typically 20 to 30% too narrow, by our tests."], "values": {"host_band_gap_eV": 5.62, "stable_charges": null, "transition_levels": [{"charges": "+2/+1", "above_valence_band_eV": 0.65, "below_conduction_band_eV": 4.97}, {"charges": "+1/0", "above_valence_band_eV": 2.45, "below_conduction_band_eV": 3.17}, {"charges": "0/-1", "above_valence_band_eV": null, "below_conduction_band_eV": null}, {"charges": "-1/-2", "above_valence_band_eV": null, "below_conduction_band_eV": null}], "formation_energy_with_fermi_level_at_valence_band_top_eV": {"+2": null, "+1": 0.95, "0": 3.4, "-1": 6.25, "-2": 9.13}, "formation_energy_with_fermi_level_in_mid_gap_eV": 3.4, "growth_for_these_energies": {"favours_the_defect": "most", "chemical_potentials_from_elements_at_0_K_eV": {"O": -1.1}, "in_equilibrium_with": ["the phases into which the crystal would decompose, in its place", "O₂ gas at 1000 K and 1 bar"]}, "opposite_growth": {"chemical_potentials_from_elements_at_0_K_eV": {"O": -2.73}, "in_equilibrium_with": ["the phases into which the crystal would decompose, in its place", "elemental Ge", "solid Al₂GeO₅ (structure by analogy)"], "adds_to_formation_energy_eV": 1.63}, "unpaired_electrons": {"+2": 2, "+1": 1, "0": 0, "-1": 1, "-2": 0}}, "structure": {"cell": {"a": 7.159, "b": 7.742, "c": 9.716, "beta": 110.5}, "sites": [["Al", "8f", 0.1706, 0.0769, 0.4788], ["Ge", "8f", 0.2406, 0.2518, 0.7945], ["O", "4e", 0, 0.6657, 0.25], ["O", "8f", 0.1008, 0.0831, 0.1026], ["O", "8f", 0.2111, 0.2723, 0.3714], ["O", "8f", 0.2135, 0.4314, 0.1016]], "relaxed_in": "r²SCAN", "starting_structure": "a measured one from the Crystallography Open Database"}, "ground_state": {"method": "r²SCAN", "program": "our DFT code", "energy_above_hull_meV_per_atom": 28, "magnetic_order": "none"}, "notes_on_the_results": {"notes": ["Aligned by the mean electrostatic potential, HSE06's valence-band top lies 0.86 eV below r²SCAN's, and its conduction-band bottom 0.30 eV above r²SCAN's, whose gap is 4.46 eV with the supercell's settings. Unless it is said below, a deep level stays put while those edges move, so its depth changes by that edge's shift.", "The formation energies and levels are from single points in our DFT code with r²SCAN, at the same k-point, on the structures that VASP relaxed: the perfect cell's and the defect's at charges of +2, +1, 0, −1 and −2. The elements' energies are our DFT code's too, as the chemical potentials are. The structures, the spins, the orbitals that decide which states count and the relaxation that follows a capture are VASP's. So are r²SCAN's own gap and band edges above, and the energy by which the perfect crystal traps a carrier, which therefore compares only roughly with the energies here.", "At a charge of −2, it has 2 Ge at 2.01 Å and 2 Al at 2.08 Å. At a charge of −1, with one unpaired electron and 92% of the atoms' spin on three O, it has 2 Ge at 2.05 Å, 2 Al at 2.21 Å and 3 O at 2.28 to 2.47 Å. At a charge of 0, it has 1 O at 1.49 Å and 1 Ge at 1.78 Å. At a charge of +1, with one unpaired electron and 90% of the atoms' spin on two O, it has 1 O at 1.35 Å, and one Ge atom has moved 0.7 Å away from it. At a charge of +2, with two unpaired electrons and 84% of the atoms' spin on two O, it has 1 O at 1.25 Å, and one Ge atom has moved 1.0 Å away from it.", "These energies put the crystal 28 meV per atom above its competing phases of other formulas, which is within the functional's error, so it is taken as level with them, which narrows the chemical potentials' range or fixes them. From its element at 0 K, whatever else that would form, it costs 1.10 eV less.", "Where a closed shell's last filled and first empty orbitals lay close in energy and were at least partly localised, our DFT code relaxed it in r²SCAN both without spin and as a triplet. For the charge of +2, where they lay 0.69 eV apart, the triplet was then relaxed in VASP too, and there it lies 0.44 eV lower than the closed shell, and so takes its place. No state with opposed spins and no net moment was sought.", "The following capture's numbers are only for information, and aren't settled, since its level isn't. At a charge of −1 the defect can capture a hole from the valence-band top, which frees 2.86 eV. The atoms then move, and give 2.04 eV to phonons, so the emission peaks at 0.81 eV. Of that relaxation, 0.30 eV is the correction for the cell's size, mostly for the ions' polarisation beyond it. The motion and its forces are only those within the cell. By the forces that set off that motion, the phonons' mean energy is 17 meV, and so the Huang–Rhys factor is 120. That makes the band 0.44 eV wide at half its height in the cold, and 0.78 eV at 300 K. The two states' parabolas cross 0.08 eV up, which is the classical barrier to capture without light. Any error in HSE06's gap passes into these energies. The atoms' path between the two charges isn't known, so the phonons' energy, the Huang–Rhys factor and the barrier can't be trusted. The hole is taken from its band's edge, though by this method it first traps itself in this crystal, by 1.00 eV, which would lower the zero-phonon line by as much. In our tests in GaN, this method's emission peaks were 0.15 to 0.9 eV too low.", "This method gives each carrier all of its band edge's move from r²SCAN to HSE06, or none of it, though a carrier may really take a part. Carriers that several atoms near the defect share are given none, which may leave the calculated state too low at a charge of +2. That leaves the list of stable charges and the levels (0/−1) and (−1/−2) unsettled.", "These numbers aren't settled, and are only for information. The charges that came out stable are +2, +1, 0, −1 and −2. Counted from the valence-band top, the runs put the level (0/−1) at 2.86 eV and the level (−1/−2) at 2.88 eV.", "O₂ is taken as no richer than at 1000 K and 1 bar, and all else is at 0 K. With the Fermi level less than 1.05 eV below the conduction-band bottom its energy is below zero, so it would form until it had pushed the Fermi level back.", "The level (+2/+1) lies inside r²SCAN's own valence band, and would leave the gap if it moved with that edge to HSE06's. By this method, the last hole at a charge of +2 is bound hardly more deeply, if at all, than one that traps itself in the perfect crystal, which gains 1.00 eV with its self-interaction avoided. So it may belong or pass to the host, and that charge may not be stable. The charge −1 is stable by only 0.01 eV, which is within this method's error, so it may not be stable at all. Each charge's spin was chosen in PBEsol, unless a triplet was run as above, and at a k-point that splits degenerate levels, so a higher one may be the true one. Only its likeliest places were calculated, so a lower one may have been missed. Only the nearest neighbours are listed, so longer bonds may be left out. HSE06 often makes so wide a gap too narrow, by a few tenths of an eV or, in the widest, by over 2 eV, so levels may lie further from one edge or both than is given, and one just inside the true gap may be missed. The edges' error also passes into the formation energies of charged states, and of those with a shallow or localised carrier.", "At one or more charges, the potentials at the distant atoms, on which the correction for the supercell's size is aligned, disagree among themselves. So that correction is unusually uncertain there, and the values that it's likeliest to spoil aren't given."]}, "run_times": {"this_property": ["Our DFT code, r²SCAN single point, 7 runs: from 7 s (22 atoms, 45 k-points) to 94 s (89 atoms, 1 k-point, spin-polarised, charged cell) on 4 vCPUs, summing to 5.3 min.", "Our DFT code, HSE06 single point with band energies (22 atoms, 30 k-points, bands at 1 k-point): 48 s on 16 vCPUs (AMD EPYC).", "Our DFT code, r²SCAN single point with band energies (22 atoms, 75 k-points, bands at 4 k-points): 14 s on 4 vCPUs (AMD EPYC).", "Our DFT code, r²SCAN DFPT Γ-point phonons, permittivity and Born charges with their ground state (22 atoms, 45 k-points, further k-points of its own for the field's response): 35 s on 16 vCPUs (AMD EPYC).", "pydefect, finite-size charge corrections, 21 runs: 2 to 3 s each on 4 vCPUs, summing to 51 s.", "Our DFT code, r²SCAN relaxation of a supercell's atoms, to compare its spins, 2 runs (89 atoms, 1 k-point): 4.4 min (5 steps) and 9.1 min (spin-polarised, 10 steps) on 4 vCPUs (Intel Xeon).", "Its runs, timed or not, include those on the perfect crystal, and any on an element, but not those behind its hull of competing phases."]}}